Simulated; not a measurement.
{"formula": "CsGeCl3", "space_group": "R3m", "property": "surface energy and band edges", "of": {"face": "(1 0 -1 1)", "terminations": ["Ge, with 2 Cl at 0.09 Å beneath it as cut", "Cl, with Cs at 0.22 Å beneath it as cut"]}, "method": {"name": "r²SCAN+rVV10 on a slab", "program": "dft"}, "notes": ["The cut breaks 13.9 Cs–Cl (3.79 to 3.81 Å) and 3.5 Ge–Cl (2.38 Å) bonds per nm², for the two new faces together.", "The slab's two sides differ, so its energy and stress are their means, and any pair of numbers is in the order of the terminations.", "The slab is bare and stoichiometric. A learned potential (PET-OMat) chose its cut.", "The remaining notes are on the crystal's structure and ground state.", "The gap of a halide in r²SCAN+rVV10 is typically 25 to 35% too narrow, by our tests."], "caution": "Some of these results are doubtful; see the notes after them.", "structure": {"cell": {"a": 7.573, "c": 9.294}, "sites": [["Cs", "3a", 0, 0, 0], ["Ge", "3a", 0, 0, 0.4859], ["Cl", "9b", 0.1534, 0.8466, 0.3485]], "relaxed_in": "r²SCAN+rVV10", "starting_structure": "a calculated one from the Materials Project", "slab": {"atoms": 20, "thickness_A": 21.4, "surface_cell": {"a": 5.36, "b": 5.36, "gamma": 90.1}}}, "values": {"mean_surface_energy_J_per_m2": null, "ionisation_energy_eV": null, "electron_affinity_eV": null}, "ground_state": {"method": "r²SCAN+rVV10", "program": "dft", "energy_above_hull_meV_per_atom": 0, "magnetic_order": "none"}, "notes_on_the_results": {"notes": ["Those differ slightly, which adds to the error of any difference between the runs, and can by itself fail a check.", "As cut, the slab has an electric field inside, from a polar cut or from charge that passes between its sides, and it wasn't relaxed. Another termination of this face needn't have one. Such a field tilts a slab's levels, and makes its energy depend on its thickness. So its figures are unreliable, and none is given as a value."], "on_the_method": {"known_error": "None applies, since it gives no value."}}, "run_times": {"this_property": ["The learned potential PET-OMat, first guess at the structure, which DFT may not use (5 atoms): 9 s on 4 vCPUs (Intel Xeon).", "The learned potential PET-OMat, screening and relaxations of candidate slabs, 5 runs (at most 128 atoms): from 49 s (1 face) to 3.5 min (12 faces) on 16 vCPUs (AMD EPYC), summing to 8.5 min.", "r²SCAN+rVV10 relaxation in a fixed cell, 4 runs (cell with vacuum): from 27 s (20 atoms, 9 k-points, 6 steps) to 58 s (45 atoms, 6 k-points, 6 steps) on 16 vCPUs, summing to 2.8 min.", "r²SCAN+rVV10 single point, 9 runs: from 7 s (5 atoms, 80 k-points) to 68 s (5 atoms, 1,344 k-points) on 4 vCPUs (Intel Xeon), summing to 4.2 min.", "r²SCAN+rVV10 single point, 10 runs: from 10 s (20 atoms, 16 k-points, cell with vacuum) to 41 s (45 atoms, 9 k-points, cell with vacuum) on 16 vCPUs (Intel Xeon), summing to 4.3 min.", "r²SCAN+rVV10 single point with band energies, 2 runs (cell with vacuum): 75 s (30 atoms, 12 k-points, bands at 29 k-points) and 82 s (45 atoms, 9 k-points, bands at 14 k-points) on 16 vCPUs (Intel Xeon).", "r²SCAN+rVV10 single point with band energies (5 atoms, 54 k-points, bands at 1 k-point): 7 s on 4 vCPUs (Intel Xeon).", "HSE06 single point, 3 runs: from 5 s (5 atoms, 54 k-points) to 47 s (30 atoms, 4 k-points, cell with vacuum) on 16 vCPUs (Intel Xeon), summing to 80 s.", "r²SCAN+rVV10 single point, 2 runs (20 atoms, cell with vacuum): 59 s (16 k-points) and 2.3 min (121 k-points) on 16 vCPUs (Intel Xeon).", "Together these used 6.4 vCPU-hours.", "These runs were for 7 cuts of its faces together."]}}